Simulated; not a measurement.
{"material": "amorphous As₇S₇₃Te₂₀", "nominal_atomic_percent": {"As": 7.0, "S": 73.0, "Te": 20.0}, "how_its_cells_were_made": "A learned potential (a NEP) cooled 6 melts of about 100 atoms (starting temperature 1200 K) at 0.7 K/ps, under 0.3 GPa, and another, PET-MAD, annealed them. VASP, in r²SCAN+rVV10 without spin, then relaxed each glass's atoms and volume at 0 K. The melts were cooled under a load, which was chosen to bring six trial glasses near their measured densities. So fast a quench leaves more disorder than a real glass has, and the composition may really crystallise or unmix.", "cell": "Number 2 of 5. One cell's values scatter about the glass's.", "atoms_in_the_cell": {"As": 6, "S": 72, "Te": 20}, "structure": {"method": "A learned potential's quench, last relaxed in r²SCAN+rVV10 by our DFT code.", "cubic_cell_side_angstrom": 14.07, "positions_angstrom": {"As": [[2.57, 9.55, 10.36], [12.68, 10.41, 11.85], [13.53, 4.61, 5.7], [13.77, 12.73, 7.98], [3.25, 1.38, 4.32], [4.25, 3.88, 6.35]], "S": [[12.51, 4.79, 0.15], [5.07, 9.83, 13.3], [2.77, 0.57, 6.41], [0.49, 11.31, 3.88], [8.76, 2.6, 7.83], [10.02, 8.76, 10.37], [2.9, 5.3, 7.51], [7.85, 4.25, 4.84], [10.65, 5.51, 13.66], [10.9, 11.9, 11.97], [9.22, 9.54, 3.61], [4.81, 12.55, 3.59], [4.35, 6.68, 1.47], [11.38, 8.49, 11.82], [9.03, 8.29, 0.71], [9.79, 12.99, 4.01], [0.07, 3.09, 8.23], [10.0, 5.1, 10.37], [0.78, 9.82, 6.83], [12.08, 9.38, 2.2], [7.7, 7.3, 13.61], [5.9, 0.68, 7.14], [4.42, 13.42, 6.7], [12.87, 6.59, 8.48], [0.32, 13.88, 9.83], [2.3, 11.37, 11.32], [6.71, 1.22, 5.32], [7.98, 0.12, 10.01], [8.03, 13.2, 0.19], [13.0, 12.31, 1.08], [10.47, 14.0, 2.36], [4.0, 10.84, 4.38], [9.95, 4.18, 12.2], [2.69, 3.54, 4.7], [9.23, 1.69, 9.61], [11.38, 13.61, 10.96], [13.14, 10.25, 9.69], [3.34, 8.71, 13.05], [10.05, 11.48, 8.2], [2.02, 7.95, 4.12], [13.0, 5.22, 3.55], [5.12, 7.89, 8.87], [13.71, 8.37, 1.54], [11.75, 1.11, 12.3], [3.06, 2.47, 9.45], [6.21, 0.99, 10.5], [11.78, 0.66, 6.97], [0.31, 6.43, 9.81], [7.94, 4.13, 1.11], [1.37, 0.53, 3.36], [8.16, 6.01, 10.06], [11.63, 10.8, 0.74], [7.8, 8.82, 2.41], [13.65, 6.78, 6.58], [9.24, 7.94, 7.07], [4.35, 0.88, 12.95], [6.74, 4.55, 9.87], [8.79, 0.64, 1.42], [4.62, 9.81, 9.42], [5.04, 12.3, 1.56], [3.6, 1.42, 0.68], [13.68, 0.32, 6.34], [3.85, 6.77, 13.55], [13.94, 5.57, 13.02], [3.89, 3.46, 0.89], [8.08, 11.1, 8.34], [13.7, 1.75, 12.4], [0.78, 11.64, 0.52], [11.34, 4.31, 6.27], [1.6, 11.61, 7.37], [7.03, 11.76, 1.25], [13.57, 10.2, 5.21]], "Te": [[2.69, 0.11, 10.06], [6.16, 2.81, 1.85], [2.58, 3.8, 11.37], [7.37, 11.57, 6.06], [6.78, 8.82, 11.95], [5.76, 4.4, 12.08], [13.83, 4.04, 10.93], [5.92, 9.44, 5.09], [0.24, 1.87, 1.7], [9.11, 0.74, 5.72], [6.69, 1.83, 12.83], [8.83, 5.52, 3.14], [10.31, 7.7, 4.97], [3.7, 7.49, 6.87], [5.9, 5.8, 5.52], [11.26, 9.25, 8.22], [1.56, 9.79, 2.19], [2.14, 6.26, 2.5], [11.83, 2.9, 8.19], [12.24, 2.92, 3.13]]}}, "density": {"method": "The volume that VASP's r²SCAN+rVV10 gave after the learned potential's quench.", "known_error": "It was about 4% under the measured density in 32 chalcogenide glasses and films.", "g_per_cm3": 3.17}, "thermal_conductivity": {"method": "Calculated by the harmonic theory of Allen and Feldman, in r²SCAN+rVV10 without spin, by our plane-wave PAW DFT code. That relaxed the cell's atoms again at its volume, to 0.003 eV/Å, and found its force constants by perturbation theory, at 300 eV and Γ. They were interpolated to 4×4×4 wavevectors, with the long-ranged forces of the Born charges. A mode's diffusivity sums its couplings to the others by the heat flux, and we gave that sum's delta function a Gaussian's standard deviation of 0.51 meV, which is four spacings of the lower half of the modes. The modes have Bose–Einstein statistics, and the structure is frozen at every temperature. Anharmonicity, the long free paths of sound waves, any electrons' heat and a film's interfaces are left out.", "known_error": "It usually reads low, and it failed its check on changes. For about 35 chalcogenide glasses and films at room temperature, it gave a median of about 0.75 of the measured value, and 0.6 to 1.15 for eight in ten. Most bulk selenides read about 0.7, as did Ge₂Sb₂Te₅, the best-measured film, while one laboratory's films and two Te-rich glasses mostly read high. It followed the changes among bulk Ge–Ga–Se glasses, but among like tellurides it did worse than assuming none. Other temperatures are unchecked, and many such glasses soften or crystallise below 600 K.", "cautions": ["Some of these results are doubtful; see the notes after them."], "at_300_k_w_per_m_k": 0.149, "along_x_y_and_z_at_300_k_w_per_m_k": [0.138, 0.147, 0.163], "by_temperature_w_per_m_k": {"100 K": 0.135, "150 K": 0.143, "200 K": 0.146, "250 K": 0.148, "300 K": 0.149, "400 K": 0.15, "500 K": 0.151, "600 K": 0.151}, "notes_on_the_results": {"cautions": ["In this cell, some interpolated modes away from Γ are imaginary, and are left out."]}}, "dielectric_response": {"method": "Perturbation theory in r²SCAN+rVV10 by our DFT code, on one shifted k-point, with the ions' part from the harmonic modes at Γ. One soft mode can dominate that part in a cell.", "known_error": "These weren't checked against measurements, and defect levels in a quenched cell's gap can inflate them. In 99 chalcogenide cells the electronic constant was a median 6% above that of a method in VASP, and the static one 9%.", "electronic_dielectric_constant": 7.38, "static_dielectric_constant": 12.1, "mean_born_charges_e": {"As": 1.89, "S": -0.56, "Te": 1.46}}, "notes_on_the_results": {"remarks": ["One melt gave no relaxation. The relaxation stalled."]}, "run_times": ["r²SCAN+rVV10 relaxation, perturbation theory with a field and Allen–Feldman sums in our DFT code (98 atoms): 1,099 s on 16 vCPUs (AMD EPYC)."]}